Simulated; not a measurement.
{"formula": "WMoSe3S", "space_group": "P-6m2", "property": "Seebeck coefficient against doping and temperature", "of": {"carriers": "holes"}, "method": {"name": "Boltzmann equation at a constant relaxation time, on HSE06's bands with spin–orbit coupling, as our own script fitted them to its levels and r²SCAN's", "program": "The DFT code and BoltzTraP2 26.3.1", "known_error": "In our tests on 16 doped crystals with gaps under 1 eV in r²SCAN, it missed 66 measured coefficients by 20 μV/K in the median, and nine in ten by under 70. Our checks add no k-points between the lines that a note describes, so a value can occasionally be off by several times what they show, above all where many bands cross near an edge, as in a supercell."}, "notes": ["Each mass is that of one parabolic band with as many holes and the same conductivity or Seebeck coefficient. Those are of the holes alone, and count the undoped crystal's own among them.", "While one sign of carrier conducts, the coefficient depends on how the relaxation time changes with energy, and not on its length. The second set of values has scattering in proportion to the density of states, which in doped crystals missed measurements by more, nearly always falling short, and sometimes had the wrong sign.", "Doping only moves the Fermi level in the static crystal's bands, which is crude at 10²¹ per cm³. Phonon drag and polarons are left out, and whether the crystal can be so doped or so heated isn't calculated."], "caution": "Some of these results are doubtful; see the notes after them.", "values": {"net_doping_per_cm3": [1e+18, 1e+19, 1e+20, 1e+21], "seebeck_coefficient_microvolt_per_K": {"300 K": [400, 204, 68, 35], "600 K": [490, 296, 138, 66], "900 K": [335, 369, 200, 97]}, "seebeck_coefficient_with_scattering_by_density_of_states_microvolt_per_K": {"300 K": [385, 185, -4, 15], "600 K": [437, 239, 53, 19], "900 K": [244, 283, 102, 25]}, "seebeck_coefficient_by_axis_microvolt_per_K": {"a": {"300 K": [400, 204, 67, 35], "600 K": [490, 296, 136, 66], "900 K": [333, 368, 198, 95]}, "c": {"300 K": [null, null, null, null], "600 K": [null, null, null, null], "900 K": [null, null, null, null]}}, "conductivity_over_relaxation_time_1e18_per_ohm_m_s": {"300 K": [0.051, 0.5, 3.9, 25], "600 K": [0.043, 0.43, 3.6, 24], "900 K": [0.05, 0.36, 3.2, 24]}, "conductivity_over_relaxation_time_by_axis_1e18_per_ohm_m_s": {"a": {"300 K": [0.077, 0.76, 5.8, 37], "600 K": [0.065, 0.64, 5.3, 36], "900 K": [0.075, 0.54, 4.8, 35]}, "c": {"300 K": [null, null, null, null], "600 K": [null, null, null, null], "900 K": [null, null, null, null]}}, "undoped_seebeck_coefficient_microvolt_per_K": {"600 K": -194, "900 K": -157}, "undoped_seebeck_coefficient_with_scattering_by_density_of_states_microvolt_per_K": {"600 K": -175, "900 K": -209}, "undoped_seebeck_coefficient_by_axis_microvolt_per_K": {"a": {"600 K": -195, "900 K": -159}, "c": {"600 K": null, "900 K": null}}, "undoped_conductivity_over_relaxation_time_1e18_per_ohm_m_s": {"600 K": 0.0019, "900 K": 0.04}, "undoped_conductivity_over_relaxation_time_by_axis_1e18_per_ohm_m_s": {"a": {"600 K": 0.0029, "900 K": 0.06}, "c": {"600 K": null, "900 K": null}}, "undoped_carriers_of_each_sign_per_cm3": {"600 K": 1.7e+16, "900 K": 4e+17}, "fermi_level_below_the_valence_band_top_eV": {"300 K": [-0.07, 0.0, 0.13, 0.42], "600 K": [-0.18, -0.06, 0.1, 0.41], "900 K": [-0.32, -0.15, 0.06, 0.39]}, "conductivity_mass_in_electron_masses": {"300 K": [0.55, 0.56, 0.72, 1.1], "600 K": [0.65, 0.66, 0.79, 1.1], "900 K": [0.77, 0.78, 0.87, 1.2]}, "seebeck_mass_in_electron_masses": {"300 K": [0.48, 0.46, 0.5, 1.2], "600 K": [0.49, 0.49, 0.58, 1.1], "900 K": [0.59, 0.6, 0.69, 1.2]}, "highest_power_factor_over_relaxation_time_1e10_W_per_m_K2_s": {"300 K": 3.1, "600 K": 11, "900 K": 23}, "doping_at_that_power_factor_per_cm3": {"300 K": 9e+20, "600 K": 1e+21, "900 K": 1e+21}, "seebeck_coefficient_at_that_power_factor_microvolt_per_K": {"300 K": 37, "600 K": 66, "900 K": 97}, "with_a_coefficient_of_at_least_100_microvolt_per_K": {"highest_power_factor_over_relaxation_time_1e10_W_per_m_K2_s": {"300 K": 2.2, "600 K": 8.2, "900 K": 22}, "doping_at_that_power_factor_per_cm3": {"300 K": 2e+19, "600 K": 3e+20, "900 K": 9e+20}, "seebeck_coefficient_at_that_power_factor_microvolt_per_K": {"300 K": 166, "600 K": 101, "900 K": 101}}, "gap_of_these_bands_eV": 0.79}, "structure": {"cell": {"a": 3.267, "c": 25.942}, "sites": [["W", "1a", 0, 0, 0], ["W", "1b", 0, 0, 0.5], ["Mo", "2h", "1/3", "2/3", 0.2458], ["Se", "2g", 0, 0, 0.1814], ["Se", "2g", 0, 0, 0.3102], ["Se", "2h", "1/3", "2/3", 0.4353], ["S", "2h", "1/3", "2/3", 0.059]], "relaxed_in": "r²SCAN+rVV10", "starting_structure": "a calculated one from the Alexandria database"}, "ground_state": {"method": "r²SCAN+rVV10", "program": "dft", "energy_above_hull_meV_per_atom": 11, "magnetic_order": "none"}, "notes_on_the_results": {"notes": ["The bands are r²SCAN's, corrected by a fit to HSE06's own levels at 35 k-points. Near the edges the fit misses a point that is left out of it by about 2 meV, on average.", "The bands have a gap of 0.79 eV, against a gap of 0.58 eV in r²SCAN with spin–orbit coupling. HSE06 was made self-consistent on a thin k-mesh, which can widen a narrow gap by about 0.05 eV.", "The sums count the calculated bands' states within 1.2 eV of the band edges, with BoltzTraP2's limit on the Fermi function's argument (fd._FD_XMAX) set to 60. For the second set, our script finds the mean squared velocity at each energy in bins of 0.005 meV, on up to eight randomly shifted k-meshes.", "BoltzTraP2 interpolated the bands from 147 k-points that symmetry leaves distinct, and misses further points near the edges by about 4 meV. The crystal's lattice planes lie up to 25.9 Å apart, so each k-point near a band edge was put on a line of 16 across the zone, at right angles to those planes. As a check, the sums were repeated with lines of half as many, and with a Fourier series that is smoother from one line to the next, each time with other random shifts. That changes the given tables of Seebeck coefficients and conductivities by 5% or less, with a coefficient's size taken as at least 86 μV/K and at most 500. Any that it changes by over 5%, or doesn't give, is null, as is an axis's coefficient wherever its conductivity is. So is any mass or power factor that rests on one, or itself changes by over 10%, or whose best doping isn't settled. The values along an axis are null wherever it conducts under 2% as well as the best, since the fit's errors of a few meV can exceed the bands' own dispersion along it.", "The undoped crystal's own electrons and holes change the coefficient by 10 μV/K or more up to 10¹⁸ per cm³ at 900 K, and the second set's often at heavier doping and lower temperature too. Those values hang on the gap, and on giving electrons and holes the same relaxation time.", "The undoped values hang on the gap, and the coefficient above all on the assumption that electrons and holes have the same relaxation time. At 600 K they hold only for a perfect crystal, since a real one's defects can outnumber so few carriers. At 300 K so few carriers cross the gap that they aren't given.", "The values without an axis are for grains of all orientations side by side. It can conduct under 5% as well along c as it does at best, so the coefficient there is of little use, and a few carriers of the other sign can set it.", "The highest power factor is sought among the dopings of 10¹⁷ to 10²¹ per cm³ that give the coefficient the carriers' own sign, and leave the Fermi level within 0.5 eV of the gap. At 600 and 900 K it is still rising at one of those limits. At 300, 600 and 900 K its coefficient is under 100 μV/K in size, so the carriers' own conduction of heat would leave a poor thermoelectric.", "The remaining notes are on the crystal's structure and ground state.", "The crystal's relaxation began in space group P3m1 with 12 atoms in the primitive cell, and ended within 0.03 Å of the higher symmetry of space group P-6m2.", "At its size, the gap in r²SCAN+rVV10 is typically 20 to 40% too narrow, by our tests, and can be under half the real one."]}, "run_times": {"this_property": ["r²SCAN single point, 2 runs (12 atoms): 10 s (49 k-points) and 26 s (288 k-points) on 4 vCPUs (AMD EPYC).", "r²SCAN single point with band energies (12 atoms, 200 k-points, bands at 79 k-points): 20 s on 16 vCPUs (AMD EPYC).", "r²SCAN single point with band energies (12 atoms, 200 k-points, bands at 25 k-points): 37 s on 4 vCPUs (AMD EPYC).", "r²SCAN+SOC single point with band energies, 4 runs (12 atoms, 162 k-points): from 19 s (bands at 5 k-points) to 47 s (bands at 40 k-points) on 16 vCPUs, summing to 2.1 min.", "Gaussian-process model of a hybrid's correction to the bands, 3 runs: 1 s each on 4 vCPUs (Intel Xeon), summing to 3 s.", "HSE06+SOC single point with band energies, 4 runs (12 atoms, 25 k-points, light settings): from 2.5 min to 2.8 min (both of those: bands at 9 k-points) on 32 vCPUs, summing to 11 min.", "r²SCAN+SOC single point with band energies, 2 runs (12 atoms, 162 k-points, bands at 52 k-points): 85 s each on 16 vCPUs (Intel Xeon).", "BoltzTraP2, band interpolation and Boltzmann transport, 3 runs (12 atoms, 16 bands): from 19 s (87 irreducible k-points) to 54 s (147 irreducible k-points) on 4 vCPUs (Intel Xeon), summing to 1.9 min.", "Together these used 7.3 vCPU-hours."]}}